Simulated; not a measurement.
{"formula": "C11H15ClN4", "space_group": "P2_1", "property": "effective masses", "method": {"name": "r²SCAN+rVV10 without spin–orbit coupling or phonons, as the bare bands' conductivity masses, averaged over each edge's carriers at 300 K", "program": "The DFT code and BoltzTraP2 26.3.1"}, "notes": ["A carrier's mass is the harmonic mean over directions.", "The distance to the next band is the least at one k-point, among the states within 0.1 eV of the edge.", "A density-of-states mass gives the effective density of states at 300 K, and can lie under the conductivity mass where a band isn't parabolic.", "Values are capped at 50 mₑ. A heavier mass is only rough, and the interpolation's noise can make it far too light.", "Coordinates of k are in the reciprocal axes of the conventional cell.", "The remaining notes are on the crystal's structure and ground state.", "In a crystal of molecules, the gap in r²SCAN+rVV10 was typically 35 to 45% narrower than by G₀W₀ in our tests."], "values": {"electron_mass_mₑ": 4.6, "electron_masses_by_direction_mₑ": {"along a": 1.6, "normal to the ab plane": "over 50", "along b": "over 50"}, "electron_density_of_states_mass_mₑ": 8.4, "effective_density_of_conduction_states_at_300_K_per_cm3": 6.1e+20, "conduction_bottom_at": "zone-boundary point k = (0.5, 0, 0)", "distance_to_the_next_conduction_band_eV": 0.0, "hole_mass_mₑ": 18, "hole_masses_by_direction_mₑ": {"along b": 11, "along a": 13, "normal to the ab plane": "over 50"}, "hole_density_of_states_mass_mₑ": 12, "effective_density_of_valence_states_at_300_K_per_cm3": 1e+21, "valence_top_at": "zone-boundary point k = (0.5, 0, −0.5)", "distance_to_the_next_valence_band_eV": 0.0}, "structure": {"cell": {"a": 5.146, "b": 11.318, "c": 10.232, "beta": 98.73}, "sites": [["C", "2a", -0.0082, 0, 0.3758], ["C", "2a", 0.0128, 0.5546, 0.1697], ["C", "2a", 0.0106, 0.8478, 0.9255], ["C", "2a", 0.0505, 0.4396, 0.8595], ["C", "2a", 0.0368, 0.1327, 0.3737], ["C", "2a", 0.1086, 0.1376, 0.7505], ["C", "2a", 0.1304, 0.9354, 0.8391], ["C", "2a", 0.3043, 0.8289, 0.1443], ["C", "2a", 0.3012, 0.8711, 0.2685], ["C", "2a", 0.331, 0.1621, 0.3909], ["C", "2a", 0.3796, 0.2881, 0.3974], ["H", "2a", -0.0048, 0.0934, 0.9288], ["H", "2a", 0.0494, 0.6716, 0.5451], ["H", "2a", 0.0658, 0.669, 0.719], ["H", "2a", 0.0845, 0.7594, 0.9106], ["H", "2a", 0.0988, 0.9602, 0.4652], ["H", "2a", 0.1191, 0.8973, 0.7404], ["H", "2a", 0.2034, 0.3453, 0.0967], ["H", "2a", 0.2163, 0.4807, 0.6273], ["H", "2a", 0.2192, 0.5438, 0.2136], ["H", "2a", 0.2311, 0.4884, 0.8925], ["H", "2a", 0.338, 0.9488, 0.8778], ["H", "2a", 0.4164, 0.1289, 0.3057], ["H", "2a", 0.4323, 0.1222, 0.4822], ["H", "2a", 0.4363, 0.7698, 0.1035], ["H", "2a", 0.4316, 0.8555, 0.3592], ["N", "2a", 0.0828, 0.8722, 0.0668], ["N", "2a", 0.0796, 0.9397, 0.2637], ["N", "2a", 0.2077, 0.2017, 0.6853], ["N", "2a", 0.4176, 0.3888, 0.4025], ["Cl", "2a", 0.4725, 0.1365, 0.075]], "relaxed_in": "r²SCAN+rVV10", "starting_structure": "a measured one from the Crystallography Open Database"}, "ground_state": {"method": "r²SCAN+rVV10", "program": "dft", "energy_above_hull_meV_per_atom": 210, "magnetic_order": "none"}, "notes_on_the_results": {"notes": ["Electrons, whose edge lies at the zone-boundary point k = (0.5, 0, 0): 1.60 mₑ along a, 60 normal to the ab plane and 110 along b, with a harmonic mean of 4.62. Their density-of-states mass, with all bands and valleys, is 8.43 mₑ. At the edge's own wavevector, the next band lies 0.02 eV higher. Among the states within 0.1 eV of the edge, that vertical distance falls to zero.", "The valence band comes within 0.02 eV of its top at the zone-boundary point k = (0.5, 0, 0) too.", "Holes, whose edge lies at the zone-boundary point k = (0.5, 0, −0.5): 11.2 mₑ along b, 13.2 along a and over 850 normal to the ab plane, with a harmonic mean of 18.0. Their band comes within 0.02 eV of that edge at the zone-boundary point k = (0.5, 0, 0), where the gap counts as direct. Their density-of-states mass, with all bands and valleys, is 11.9 mₑ. At the edge's own wavevector, the next band lies 0.09 eV lower. Among the states within 0.1 eV of the edge, that vertical distance falls to zero.", "The remaining notes are on the crystal's structure and ground state.", "Its volume ends 7% smaller than in the measured structure from which it began. The calculation leaves out thermal and zero-point expansion."], "on_the_method": {"known_error": "We have no test on crystals of molecules or on bands as narrow as its electrons' and holes', whose masses depend strongly on the functional, and whose real carriers often hop as small polarons."}}, "run_times": {"this_property": ["r²SCAN+rVV10 single point with band energies, 6 runs (62 atoms, 20 k-points): from 9 s (bands at 2 k-points) to 2.8 min (bands at 320 k-points) on 16 vCPUs, summing to 6.9 min.", "BoltzTraP2, band interpolation and Boltzmann transport (62 atoms, 8 bands, 262 irreducible k-points): 3 s on 4 vCPUs (AMD EPYC).", "Together these used 1.8 vCPU-hours."]}}